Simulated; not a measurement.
{"formula": "Bi4(P2Se6)3", "space_group": "P-1", "property": "spin–orbit splittings at the band edges", "method": {"name": "r²SCAN with spin–orbit coupling", "program": "dft", "known_error": "In our tests on 11 semiconductors with no atom heavier than tellurium, r²SCAN's split-off energies were typically 5% under the measured ones (in Carrier and Wei, arXiv:cond-mat/0403409), while its gaps are usually too narrow, and its spin splittings have had only one test against measurement (Sakano et al., arXiv:1205.3005)."}, "notes": ["The bands, and so the gap, were made self-consistent with spin–orbit coupling, with no atom moved.", "The crystal has an inversion, which with time reversal keeps every level twofold, so no band's spins are split.", "Coordinates of k are in the reciprocal axes of the conventional cell.", "The remaining notes are on the crystal's structure and ground state.", "Without spin–orbit coupling, the gap in r²SCAN+rVV10 of a compound of Pb, Bi or Po can be far wider than the real one, as it is in PbTe and Bi₂Te₃.", "With spin–orbit coupling a gap in r²SCAN+rVV10 is usually too narrow, so it needn't be nearer the real one than the gap without."], "caution": "The crystal's structure or ground state is in some doubt; see the notes after the results.", "values": {"r²SCAN_gap_without_the_coupling_eV": 1.66, "r²SCAN_gap_with_the_coupling_eV": 1.26, "valence_top_at": "near k = (−0.17, 0.21, 0.21)", "conduction_bottom_at": "near k = (0.46, 0, 0.04)", "valence_spin_splitting_meV": 0, "valence_spin_splitting_coefficient_α_eV_Å": 0, "conduction_spin_splitting_meV": 0, "conduction_spin_splitting_coefficient_α_eV_Å": 0}, "structure": {"cell": {"a": 6.796, "b": 12.261, "c": 17.899, "alpha": 93.81, "beta": 90.43, "gamma": 91.58}, "sites": [["Bi", "2i", 0.0211, 0.1001, 0.1128], ["Bi", "2i", 0.0664, 0.4673, 0.8108], ["Bi", "2i", 0.4317, 0.9721, 0.3103], ["Bi", "2i", 0.4704, 0.6053, 0.6158], ["P", "2i", 0.0525, 0.1647, 0.7716], ["P", "2i", 0.0611, 0.4894, 0.4423], ["P", "2i", 0.0732, 0.8248, 0.113], ["P", "2i", 0.4278, 0.4131, 0.1512], ["P", "2i", 0.4308, 0.0792, 0.4872], ["P", "2i", 0.4523, 0.7468, 0.8197], ["Se", "2i", 0.1168, 0.9888, 0.7494], ["Se", "2i", 0.1203, 0.3179, 0.4193], ["Se", "2i", 0.1432, 0.6553, 0.0835], ["Se", "2i", 0.155, 0.3782, 0.0861], ["Se", "2i", 0.1593, 0.4362, 0.6271], ["Se", "2i", 0.1725, 0.7771, 0.3009], ["Se", "2i", 0.1651, 0.0294, 0.4216], ["Se", "2i", 0.1677, 0.1043, 0.9519], ["Se", "2i", 0.1986, 0.7008, 0.7463], ["Se", "2i", 0.3009, 0.1887, 0.244], ["Se", "2i", 0.3144, 0.2706, 0.779], ["Se", "2i", 0.3273, 0.9396, 0.114], ["Se", "2i", 0.3344, 0.5949, 0.446], ["Se", "2i", 0.3514, 0.8501, 0.5869], ["Se", "2i", 0.3552, 0.5102, 0.9203], ["Se", "2i", 0.3643, 0.1668, 0.5938], ["Se", "2i", 0.3753, 0.5095, 0.258], ["Se", "2i", 0.3886, 0.8322, 0.9267]], "relaxed_in": "r²SCAN+rVV10", "starting_structure": "a measured one from the Crystallography Open Database"}, "ground_state": {"method": "r²SCAN+rVV10", "program": "dft", "energy_above_hull_meV_per_atom": 0, "magnetic_order": "none"}, "notes_on_the_results": {"notes": ["Without the coupling, neither edge is a threefold level that lies clear of the other bands, so no split-off energy is given.", "The remaining notes are on the crystal's structure and ground state.", "The ground state's band edges weren't searched for again with spin–orbit coupling, so its gap with that may be too wide."]}, "run_times": {"this_property": ["r²SCAN single point, 2 runs (56 atoms): 22 s (6 k-points) and 65 s (30 k-points) on 16 vCPUs (AMD EPYC).", "r²SCAN single point with band energies, 3 runs (56 atoms, 6 k-points): from 77 s (bands at 30 k-points) to 2.5 min (bands at 70 k-points) on 16 vCPUs (AMD EPYC), summing to 5.6 min.", "r²SCAN+SOC single point with band energies (56 atoms, 6 k-points, with a search for the band edges over many further k-points): 2.1 min on 16 vCPUs (AMD EPYC).", "Together these used 2.4 vCPU-hours."]}}